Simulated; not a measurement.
{"formula": "RbLiZrS3", "space_group": "P2_1/m", "property": "Bader charges", "method": {"name": "r²SCAN, with Bader's analysis of the density", "program": "our DFT code", "known_error": "In our tests on over 100 crystals, our DFT code's and VASP's mean charges of an element differed by 0.01 e in the median, and by about 0.3 e at most, in perchlorates, where our DFT code's match a calculation with all the electrons."}, "notes": ["Sites are numbered by element in the order of the structure's list, and are given only where an element's atoms differ by 0.05 e or more.", "A Bader charge is not an oxidation state: in a salt it's usually smaller, and in an alloy it also counts how the atoms share the space.", "Our own script averages the atoms' charges, and gives any maximum of the density on a bond between two like atoms of a non-metal or metalloid to those atoms.", "The remaining notes are on the crystal's structure and ground state.", "The gap in r²SCAN is typically 20 to 30% too narrow, by our tests."], "structure": {"cell": {"a": 8.78, "b": 3.849, "c": 9.28, "beta": 110.45}, "sites": [["Rb", "2e", 0.2185, 0.25, 0.2573], ["Li", "2e", 0.076, 0.25, 0.6009], ["Zr", "2e", 0.6778, 0.25, 0.1565], ["S", "2e", 0.1376, 0.25, 0.8705], ["S", "2e", 0.5289, 0.25, 0.8523], ["S", "2e", 0.7889, 0.25, 0.441]], "relaxed_in": "r²SCAN", "starting_structure": "a calculated one from the Alexandria database"}, "values": {"mean_charges_e": {"Rb": 0.84, "Li": 0.86, "Zr": 2.22, "S": -1.31}, "charges_of_unlike_sites_e": {"S1": -1.29, "S2": -1.24, "S3": -1.39}, "mean_basin_volumes_Å3": {"Rb": 27.8, "Li": 3.3, "Zr": 12.7, "S": 33.0}}, "ground_state": {"method": "r²SCAN", "program": "our DFT code", "energy_above_hull_meV_per_atom": 2, "magnetic_order": "none"}, "notes_on_the_results": {"notes": ["The basins leave out 3% of the cell, where the density is under 0.001 electrons per bohr³."]}, "run_times": {"this_property": ["Our DFT code, r²SCAN single point with Bader charges (12 atoms, 120 k-points): 9 s on 4 vCPUs (AMD EPYC)."]}}